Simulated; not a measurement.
{"formula": "Tl3RhF7", "space_group": "P1", "property": "magnetic ordering temperature, exchange couplings and magnons", "method": {"name": "r²SCAN+rVV10 fit to collinear orders' energies, with a classical Monte Carlo", "program": "The DFT code and UppASD 6.0.2", "known_error": "On insulators in our tests, it came within a quarter of the measured ordering temperature for 8 of 17, and was mostly too high."}, "notes": ["These values belong to the calculated collinear order, which may well not be the real one, and another order would have others.", "The couplings are from the energies of collinear orders, with the relaxed crystal held. 17 runs were made, in cells of up to 44 atoms. The k-meshes have 24 to 60 points.", "The model leaves out anisotropy, which can hold a collinear order against a small gain.", "The Curie–Weiss temperature is much rougher than an ordering temperature, and can have the wrong sign where couplings compete.", "A coupling's neighbours are the number of such pairs that an atom of its first site has, on average.", "With the same couplings, quantum spins S would have mean-field and Curie–Weiss temperatures (S + 1)/S times as large as these classical ones.", "The values leave out spin–orbit coupling.", "The remaining notes are on the crystal's structure and ground state.", "Without a U, the gap in r²SCAN+rVV10 of a compound with moments on an open d shell can be several times too narrow.", "The magnetic orders were compared without spin–orbit coupling, which is strong on Rh, and can change which is lowest.", "r²SCAN+rVV10 can choose the wrong magnetic order, or give one to a crystal that really has none."], "caution": "Some of these results are doubtful; see the notes after them.", "structure": {"cell": {"a": 5.276, "b": 6.33, "c": 6.358, "alpha": 106.94, "beta": 110.2, "gamma": 92.04}, "sites": [["Tl", "1a", 0, 0, 0], ["Tl", "1a", 0.2925, 0.7616, 0.4608], ["Tl", "1a", 0.5857, 0.5566, 0.0455], ["Rh", "1a", 0.7957, 0.2845, 0.5563], ["F", "1a", 0.0396, 0.3743, 0.4267], ["F", "1a", 0.0842, 0.3443, 0.8609], ["F", "1a", 0.3388, 0.8127, 0.8509], ["F", "1a", 0.5045, 0.2297, 0.261], ["F", "1a", 0.5533, 0.1902, 0.6886], ["F", "1a", 0.7238, 0.5918, 0.661], ["F", "1a", 0.8613, 0.9747, 0.4621]], "relaxed_in": "r²SCAN+rVV10", "starting_structure": "a calculated one from the Alexandria database"}, "values": {"neel_temperature_K": null, "mean_field_temperature_K": null, "curie_weiss_temperature_K": 0.41, "model_keeps_the_order": false, "magnon_bandwidth_meV": null, "mean_spins_with_what_they_induce_μB": {"Rh": 1.0}, "chief_couplings": [{"pair": "Rh–Rh", "distance_Å": 5.28, "neighbours": 2, "spins": "opposed", "J_meV": 0.22}, {"pair": "Rh–Rh", "distance_Å": 6.33, "neighbours": 2, "spins": "parallel", "J_meV": 0.25}, {"pair": "Rh–Rh", "distance_Å": 6.36, "neighbours": 2, "spins": "opposed", "J_meV": -0.29}, {"pair": "Rh–Rh", "distance_Å": 6.72, "neighbours": 2, "spins": "parallel", "J_meV": -0.11}, {"pair": "Rh–Rh", "distance_Å": 7.7, "neighbours": 2, "spins": "parallel", "J_meV": 0.28}, {"pair": "Rh–Rh", "distance_Å": 8.09, "neighbours": 2, "spins": "opposed", "J_meV": -0.29}]}, "ground_state": {"method": "r²SCAN+rVV10", "program": "dft", "energy_above_hull_meV_per_atom": 56, "magnetic_order": "antiferromagnetic", "kind_of_order_is_decided_in_this_method": false}, "notes_on_the_results": {"notes": ["They are fitted to E = −Σ J e·e over pairs of unit vectors, so a positive J favours parallel spins. There are 7 couplings, out to 8.1 Å, which take in those of longer bonds. Of the couplings, 1 is too small to tell from none, and taken as none. The fit misses the energies by 0.05 meV per spin, where those energies span 1.8 meV per spin. So large a misfit could hide weak couplings that matter, so the results are rough. One of the orders lies 0.20 meV per spin below the calculated order.", "All of one atom's couplings add up to: Rh +1.57 meV. In such a sum each counts as positive where it favours this order. In the model, parallel spins lie 0.73 meV per spin above this order, with the structure held.", "Cooled in UppASD, the model ends in a spiral or canted state, 0.18 meV per spin below this order. That gain is 19.0% of the cooled state's energy. In that state the Rh–Rh pairs at 5.28 Å that are opposed in this order have a mean cosine of +0.76, and the Rh–Rh pairs at 6.33 Å that are parallel in this order have a mean cosine of −0.50.", "In a classical Monte Carlo (UppASD) the cooled state orders at 4.5 K, against 7.4 K in mean field. Since that state isn't the collinear order that was calculated, neither of its temperatures is given as a value.", "The remaining notes are on the crystal's structure and ground state.", "The crystal's relaxation began in space group Cm with 11 atoms in the primitive cell, and didn't keep that symmetry.", "The magnetic order is undecided, since the lowest states are too close to rank with confidence."]}, "run_times": {"this_property": ["r²SCAN+rVV10 single point, 17 runs (spin-polarised): from 18 s (22 atoms, 60 k-points) to 3.1 min (44 atoms, 36 k-points) on 16 vCPUs, summing to 20 min.", "UppASD, classical Heisenberg Monte Carlo temperature scan with the model's ground state (2 spins and 12 couplings per cell, supercells of some thousands of spins): 92 s on 16 vCPUs (AMD EPYC).", "Together these used 5.8 vCPU-hours."]}}